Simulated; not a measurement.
{"material": "amorphous SiO₂/largely crystalline HfO₂ with an oxide layer of 75% Tc and 25% Na", "family": "dipole layers between amorphous silica and largely crystalline hafnia", "design": {"dopant": "Na", "codopant": "Tc", "share": 75}, "added_cations_1e14_per_cm2": {"Na": 1.81, "Tc": 5.44}, "method": "Learned potentials made this structure. NEP89 quenched the two films, and PET-MAD relaxed them, and then, with every mass set to 25 u, melted the middle of the stack at 5000 K, held it at 3200 K for 4.5 ps, cooled it to 1400 K in 9 ps and then to 100 K, and relaxed it. r²SCAN at 500 eV (PAW, Γ point, dipole correction) then relaxed it for up to 12 steps, towards 0.12 eV/Å. Atoms tagged 0 stayed where the potentials put them, and those tagged 2 moved as one body. The undoped stacks' and crystalline oxides' values were calculated beforehand in the DFT code, with the same PAW files. A threshold shift is the vacuum step of a blank, which is the same stack with a layer of HfO₂, less this stack's. In trials with Tc alone, no chain of bonds joined the silica to the hafnia in 8 of 11 cells. The shift of such a cell is that of two separate faces with the oxide between them, and not of a bonded gate stack.", "check_against_measurements": "This method missed its check: for six elements, differences between mean shifts were 0.32 V off, where 0.25 was allowed and predicting no change gives 0.44. That supports a large change's direction, and not its size. The other quantities are unchecked. No measured shift was compared for Na. No measured shift was compared for Tc.", "limits": "There is no silicon channel, gate metal or fixed charge, and the layer was put at the interface by hand. The potentials have no explicit long-range electrostatics. PET-MAD's energies favour large dipoles more than r²SCAN's do, so it probably exaggerates differences between layers. The slab's free faces can set its gap. The melt's height is fixed by an assumed volume for each oxide, which the added thickness mostly repeats.", "note": "This is one small glass. Its step scatters from glass to glass by 0.6 to 1.2 V, depending on the layer, so only the mean of many is a prediction. A state's shares are as the DFT code divides it among the atoms, and another division would give other shares.", "zero_of_the_shifts": "The blank only adds HfO₂ to HfO₂, which should shift nothing, yet its vacuum step lies 0.26 ± 0.05 V from that of the stack with no layer, for an unknown cause. So the zero of these shifts is unsure by about that much, and those from the blank were mostly more negative than the measured ones.", "left_out_of_the_mean_because": "the gap was under 0.2 eV", "r2SCAN": {"vacuum_step_hafnia_less_silica_eV": -0.233, "slab_gap_eV": 0.124, "highest_filled_state_shares": {"O": 0.45, "Si": 0.01, "Hf": 0.02, "Tc": 0.53, "Na": 0.0}, "lowest_empty_state_shares": {"O": 0.45, "Si": 0.01, "Hf": 0.01, "Tc": 0.53, "Na": 0.0}, "threshold_shift_V": -1.695, "largest_force_left_eV_per_angstrom": 1.038, "dopants": {"Na": {"effective_coordination_number": 3.15, "oxygen_bond_angstrom": 2.33, "share_of_its_oxygens_on_Si": 0.14, "share_of_its_oxygens_on_Hf": 0.71}, "Tc": {"effective_coordination_number": 3.97, "oxygen_bond_angstrom": 1.754, "share_of_its_oxygens_on_Si": 0.08, "share_of_its_oxygens_on_Hf": 0.52}}, "Si_O_Si_bridges": 45, "oxygens_on_one_Si": 6, "O_O_bonds": 1}, "structure_from_the_learned_potentials": {"cell_angstrom": [10.5, 10.5, 31.0], "elements": "O O O O Si O O Si Si Si O O Si O O O O Si Si O O O O O Si Si O Si O O O O O Si Si Si O Si Si Si Si O O O O O O Si O O O O O O O O O O Si Si Si O O Si O O Si O O O Si O O O O O Hf O O Hf O O O O Hf O O O O O O O Hf O Hf O Hf O O Hf O O Hf Hf Hf Hf O Hf Hf O O Hf O O Hf O O O O O O Hf Hf O Hf O O O O O Hf Hf Hf O O Hf O Hf O O Hf O O O O O Tc O O O O O Tc Tc Tc Na O Tc O O O O Na O O O O Tc O O O O O O", "tags": "101101000001100010010001011001010111111110001101100101011110111010010001211112222122122111112211122211121112211212122121211121121212222212211222111111111111111111111111111111", "positions_angstrom": [[2.746, 7.018, 9.791], [8.428, 9.501, 7.183], [1.083, 2.444, 9.487], [0.974, 2.198, 17.477], [6.46, 1.243, 5.706], [7.395, 7.168, 11.812], [7.334, 5.438, 5.423], [0.918, 10.482, 6.22], [5.293, 10.36, 7.951], [8.407, 6.592, 5.881], [3.147, 2.494, 5.789], [1.918, 5.35, 13.027], [6.684, 8.183, 10.807], [2.041, 4.934, 5.759], [6.105, 4.55, 7.673], [6.341, 0.931, 7.299], [5.037, 10.381, 9.532], [0.314, 2.493, 8.033], [7.405, 8.448, 7.878], [1.758, 10.017, 9.819], [0.814, 1.424, 6.943], [8.409, 8.034, 5.051], [5.873, 8.886, 7.489], [4.848, 5.323, 9.759], [0.693, 5.272, 6.627], [5.037, 10.379, 11.138], [5.396, 1.367, 11.65], [3.574, 0.929, 5.834], [9.287, 2.164, 8.426], [5.252, 2.747, 9.437], [3.861, 0.274, 7.31], [3.617, 9.9, 11.731], [2.281, 0.068, 5.322], [0.499, 9.43, 8.973], [3.435, 4.931, 12.445], [1.264, 4.756, 11.631], [2.797, 9.551, 16.571], [1.208, 6.666, 9.39], [8.916, 1.139, 9.623], [7.979, 6.757, 13.277], [2.065, 10.17, 11.388], [7.872, 6.982, 7.374], [10.147, 10.115, 5.272], [5.003, 0.852, 5.036], [6.302, 9.503, 11.715], [0.239, 7.943, 9.494], [0.218, 3.897, 7.292], [6.284, 2.253, 10.578], [1.633, 1.17, 11.806], [9.927, 5.966, 5.856], [1.153, 6.205, 7.855], [5.239, 7.779, 10.219], [7.592, 0.254, 5.046], [1.171, 9.044, 12.183], [3.555, 4.084, 7.8], [7.34, 1.199, 9.9], [4.133, 6.347, 12.034], [6.963, 3.398, 11.432], [0.59, 2.153, 11.04], [6.264, 4.364, 6.041], [4.174, 6.604, 10.428], [9.654, 10.248, 9.276], [0.57, 5.682, 10.516], [4.898, 4.13, 8.713], [9.612, 1.514, 11.036], [6.743, 2.852, 5.591], [3.355, 4.049, 6.174], [0.348, 3.484, 11.911], [0.94, 9.397, 7.424], [4.732, 4.597, 5.486], [8.635, 9.6, 5.573], [7.568, 8.499, 9.499], [4.661, 9.588, 24.148], [4.706, 7.634, 15.826], [7.535, 4.862, 16.848], [5.433, 6.163, 18.042], [6.438, 3.85, 13.32], [7.43, 0.841, 25.908], [2.132, 9.586, 23.942], [0.89, 2.588, 25.531], [7.43, 7.844, 25.92], [5.596, 0.682, 19.506], [7.43, 4.337, 25.914], [4.987, 4.342, 25.957], [4.478, 4.702, 19.282], [4.987, 7.836, 25.959], [4.666, 2.59, 24.143], [3.508, 6.216, 20.248], [8.558, 7.931, 22.306], [10.202, 4.647, 17.631], [8.806, 4.161, 22.358], [8.626, 6.082, 19.467], [6.135, 2.588, 25.537], [9.909, 9.587, 24.151], [2.199, 5.843, 21.839], [8.831, 0.936, 22.197], [7.375, 9.526, 21.735], [4.988, 0.84, 25.959], [7.381, 6.097, 23.959], [6.134, 9.588, 25.54], [6.86, 2.367, 14.532], [3.015, 7.807, 22.276], [6.419, 3.098, 16.369], [0.885, 6.088, 25.533], [2.782, 2.575, 21.737], [4.105, 8.245, 20.63], [0.067, 9.298, 21.192], [3.547, 7.838, 24.428], [6.13, 6.089, 25.54], [7.623, 2.482, 17.755], [6.566, 4.608, 19.622], [8.794, 7.84, 24.442], [0.616, 6.437, 20.93], [7.38, 9.59, 23.955], [1.751, 10.005, 21.858], [4.664, 6.09, 24.14], [10.242, 4.342, 25.962], [5.694, 4.729, 15.154], [2.183, 7.841, 25.906], [5.511, 9.206, 21.576], [9.91, 6.092, 24.147], [10.005, 2.831, 21.665], [9.677, 7.674, 20.664], [7.798, 8.52, 19.865], [3.55, 4.339, 24.425], [2.74, 9.544, 20.263], [3.103, 0.94, 18.417], [2.137, 2.591, 23.942], [2.455, 6.984, 17.419], [2.184, 4.335, 25.899], [8.415, 4.033, 18.638], [3.552, 0.838, 24.425], [8.798, 4.34, 24.44], [10.243, 0.84, 25.96], [9.913, 2.592, 24.148], [0.889, 9.586, 25.532], [3.631, 4.351, 22.304], [8.8, 0.84, 24.437], [2.183, 0.836, 25.896], [9.543, 7.334, 13.235], [6.375, 6.325, 16.054], [2.134, 6.095, 23.946], [10.241, 7.836, 25.964], [7.386, 2.594, 23.953], [9.43, 8.446, 15.976], [1.902, 4.2, 15.908], [1.257, 3.848, 17.416], [9.5, 2.954, 19.823], [7.387, 7.58, 17.563], [1.222, 3.956, 21.629], [4.15, 2.836, 20.114], [2.434, 4.318, 18.64], [8.847, 8.71, 17.547], [4.638, 1.566, 18.45], [0.195, 8.681, 13.7], [6.617, 3.32, 21.963], [4.818, 3.4, 17.709], [3.594, 8.177, 17.089], [1.355, 8.202, 14.793], [9.932, 10.155, 14.015], [7.5, 1.051, 21.547], [4.46, 3.909, 13.048], [7.086, 0.209, 13.802], [5.942, 6.888, 20.735], [3.439, 0.804, 22.354], [7.922, 5.175, 13.419], [8.436, 10.325, 17.622], [6.872, 6.642, 19.345], [7.215, 7.402, 14.542], [2.742, 4.287, 11.068], [5.332, 1.209, 16.86], [10.176, 8.31, 18.576], [4.501, 8.59, 18.531], [1.094, 1.383, 21.513]]}, "structure_after_r2SCAN": {"cell_angstrom": [10.5, 10.5, 31.0], "elements": "O O O O Si O O Si Si Si O O Si O O O O Si Si O O O O O Si Si O Si O O O O O Si Si Si O Si Si Si Si O O O O O O Si O O O O O O O O O O Si Si Si O O Si O O Si O O O Si O O O O O Hf O O Hf O O O O Hf O O O O O O O Hf O Hf O Hf O O Hf O O Hf Hf Hf Hf O Hf Hf O O Hf O O Hf O O O O O O Hf Hf O Hf O O O O O Hf Hf Hf O O Hf O Hf O O Hf O O O O O Tc O O O O O Tc Tc Tc Na O Tc O O O O Na O O O O Tc O O O O O O", "tags": "101101000001100010010001011001010111111110001101100101011110111010010001211112222122122111112211122211121112211212122121211121121212222212211222111111111111111111111111111111", "positions_angstrom": [[2.882, 7.054, 9.718], [8.428, 9.501, 7.183], [1.099, 2.473, 9.474], [2.644, 2.897, 16.674], [6.46, 1.243, 5.706], [7.781, 7.476, 11.838], [7.334, 5.438, 5.423], [0.918, 10.482, 6.22], [5.293, 10.36, 7.951], [8.407, 6.592, 5.881], [3.147, 2.494, 5.789], [2.009, 5.357, 13.102], [6.838, 8.278, 10.838], [2.041, 4.934, 5.759], [6.105, 4.55, 7.673], [6.341, 0.931, 7.299], [5.057, 10.371, 9.529], [0.314, 2.493, 8.033], [7.405, 8.448, 7.878], [1.795, 10.026, 9.839], [0.814, 1.424, 6.943], [8.409, 8.034, 5.051], [5.873, 8.886, 7.489], [4.857, 5.292, 9.786], [0.693, 5.272, 6.627], [5.068, 10.407, 11.146], [5.35, 1.42, 11.618], [3.574, 0.929, 5.834], [9.287, 2.164, 8.426], [5.306, 2.754, 9.411], [3.861, 0.274, 7.31], [3.665, 9.878, 11.722], [2.281, 0.068, 5.322], [0.549, 9.422, 8.997], [3.567, 4.989, 12.593], [1.426, 4.73, 11.698], [3.875, 9.942, 16.358], [1.326, 6.671, 9.388], [8.946, 1.139, 9.63], [8.426, 6.916, 13.222], [2.104, 10.163, 11.422], [7.872, 6.982, 7.374], [10.147, 10.115, 5.272], [5.003, 0.852, 5.036], [6.366, 9.586, 11.681], [0.332, 7.927, 9.524], [0.218, 3.897, 7.292], [6.29, 2.278, 10.598], [1.713, 1.2, 11.782], [9.927, 5.966, 5.856], [1.153, 6.205, 7.855], [5.44, 7.696, 10.281], [7.592, 0.254, 5.046], [1.204, 9.124, 12.269], [3.555, 4.084, 7.8], [7.383, 1.215, 9.966], [4.156, 6.403, 12.038], [7.009, 3.395, 11.462], [0.667, 2.174, 11.037], [6.264, 4.364, 6.041], [4.271, 6.624, 10.441], [9.708, 10.259, 9.299], [0.808, 5.629, 10.514], [4.898, 4.13, 8.713], [9.665, 1.543, 11.048], [6.743, 2.852, 5.591], [3.355, 4.049, 6.174], [0.44, 3.494, 11.929], [0.94, 9.397, 7.424], [4.732, 4.597, 5.486], [8.635, 9.6, 5.573], [7.639, 8.573, 9.471], [5.844, 9.864, 24.149], [5.254, 7.533, 15.934], [8.417, 5.139, 16.865], [6.421, 6.4, 18.191], [6.714, 4.058, 13.352], [8.613, 1.118, 25.908], [3.315, 9.863, 23.942], [2.073, 2.865, 25.531], [8.613, 8.121, 25.92], [6.506, 0.882, 19.535], [8.612, 4.614, 25.914], [6.17, 4.619, 25.957], [5.554, 4.906, 19.412], [6.169, 8.113, 25.96], [5.848, 2.867, 24.144], [4.648, 6.483, 20.293], [9.748, 8.222, 22.247], [11.375, 4.904, 17.475], [9.967, 4.434, 22.351], [9.747, 6.285, 19.325], [7.318, 2.865, 25.537], [11.091, 9.864, 24.151], [3.316, 6.124, 21.85], [9.97, 1.191, 22.184], [8.525, 9.81, 21.789], [6.171, 1.117, 25.96], [8.564, 6.374, 23.959], [7.316, 9.864, 25.54], [7.522, 2.62, 14.411], [4.175, 8.099, 22.265], [7.434, 3.258, 16.333], [2.068, 6.365, 25.533], [3.849, 2.825, 21.806], [5.259, 8.517, 20.606], [1.224, 9.587, 21.079], [4.73, 8.115, 24.428], [7.312, 6.366, 25.54], [8.938, 2.723, 17.439], [7.706, 4.821, 19.634], [9.977, 8.117, 24.442], [1.77, 6.739, 20.884], [8.562, 9.866, 23.955], [2.893, 10.243, 21.874], [5.847, 6.367, 24.14], [11.425, 4.619, 25.962], [6.409, 4.84, 15.302], [3.366, 8.118, 25.906], [6.682, 9.455, 21.559], [11.093, 6.369, 24.147], [11.117, 3.098, 21.625], [10.836, 7.972, 20.583], [8.907, 8.734, 19.744], [4.733, 4.616, 24.425], [3.911, 9.834, 20.281], [4.049, 1.196, 18.361], [3.32, 2.868, 23.942], [3.028, 7.668, 17.668], [3.366, 4.612, 25.9], [9.622, 4.244, 18.451], [4.735, 1.115, 24.426], [9.981, 4.617, 24.44], [11.426, 1.117, 25.96], [11.095, 2.869, 24.148], [2.071, 9.863, 25.532], [4.781, 4.617, 22.258], [9.983, 1.116, 24.437], [3.366, 1.113, 25.896], [10.012, 7.354, 13.307], [7.094, 6.478, 16.131], [3.317, 6.372, 23.947], [11.424, 8.113, 25.964], [8.568, 2.871, 23.953], [10.175, 8.578, 15.911], [3.037, 5.409, 15.704], [2.551, 4.535, 17.058], [10.565, 3.219, 19.776], [8.266, 7.786, 17.544], [2.328, 4.239, 21.612], [5.048, 3.036, 20.052], [3.675, 4.871, 18.364], [9.712, 8.949, 17.574], [5.6, 1.79, 18.456], [0.464, 8.82, 13.986], [7.828, 3.648, 22.004], [6.0, 3.611, 17.833], [4.373, 8.53, 17.106], [1.914, 8.547, 14.733], [10.152, 10.327, 14.012], [8.627, 1.327, 21.551], [4.692, 4.174, 13.33], [8.398, 1.022, 13.135], [7.215, 7.148, 20.765], [4.571, 1.065, 22.35], [8.219, 5.331, 13.168], [9.253, 10.547, 17.543], [7.974, 6.774, 19.306], [7.757, 7.5, 14.57], [2.924, 4.182, 11.272], [6.344, 1.442, 16.887], [11.157, 8.657, 18.469], [5.466, 8.879, 18.43], [2.184, 1.628, 21.606]]}, "run_times": ["melt and quench of 2 cells with the learned potential PET-MAD, 64 runs (174 atoms): 2,402 to 5,936 s each on 4 vCPUs (AMD EPYC, Intel Xeon).", "r²SCAN relaxation, 128 runs (174 atoms): 200 to 1,229 s each on 16 vCPUs (AMD EPYC, Intel Xeon).", "HSE06 single point, 3 runs (174 atoms): 1,116 to 1,695 s each on 16 vCPUs (Intel Xeon)."]}